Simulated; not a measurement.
{"formula": "Y4GaBi", "space_group": "C2/c", "property": "electric field gradients and quadrupole couplings", "method": {"name": "r²SCAN", "program": "dft", "known_error": "In our tests on 74 crystals, none a known magnet or with a U, 83 quadrupole couplings lay typically 10% from the measured ones, but small ones can be far off, and in four salts with nearly degenerate d orbitals Fe's Mössbauer splittings were mostly 1.6 to 3 times too large."}, "notes": ["The gradients are for atoms at rest. Vzz is the tensor's principal value of largest size. A coupling is the size of eQVzz/h, for the isotope's tabulated quadrupole moment Q (Stone, IAEA, INDC(NDS)-0833, 2021, and for Bi arXiv:2503.19488). A site's number counts its element's sites in the structure's order. The gradients are calculated with harder PAW data than usual, which can change the gradients at elements other than Bi by about a tenth.", "Spin–orbit coupling is left out, which can move the gradients at and beside Bi. In our tests it moved some heavy elements' by next to nothing, and Bi's in Bi₂Se₃ by over half.", "The gradients are those of the magnetic state, whose order, uneven filling of the orbitals or slight distortion can give a site a gradient or an asymmetry that the structure's symmetry forbids. Where it makes a site's atoms differ, the largest is given. An NQR line leaves out the hyperfine field of that order, which would split it.", "The remaining notes are on the crystal's structure and ground state.", "r²SCAN can give a metal moments that are too large, or that the real one lacks, and can choose the wrong order."], "caution": "Some of these results are doubtful; see the notes after them.", "structure": {"cell": {"a": 8.889, "b": 13.608, "c": 6.246, "beta": 114}, "sites": [["Y", "8f", 0.1062, 0.1801, 0.065], ["Y", "8f", 0.2101, 0.4182, 0.339], ["Ga", "4e", 0, 0.9998, 0.25], ["Bi", "4e", 0, 0.6184, 0.25]], "relaxed_in": "r²SCAN", "starting_structure": "a calculated one from the Alexandria database"}, "values": {"sites": {"Y1": {"Vzz_1e21_V_per_m2": 4.92, "asymmetry": 0.32}, "Y2": {"Vzz_1e21_V_per_m2": -2.65, "asymmetry": 0.31}, "Ga": {"Vzz_1e21_V_per_m2": 7.69, "asymmetry": 0.06, "isotope": "69Ga", "quadrupole_coupling_size_MHz": 31.8, "highest_NQR_line_MHz": 15.9}, "Bi": {"Vzz_1e21_V_per_m2": 21.3, "asymmetry": 0.66, "Vzz_axis": "at 79° to its shortest bond (to Y)", "isotope": "209Bi", "quadrupole_coupling_size_MHz": 217, "highest_NQR_line_MHz": 34.8}}}, "ground_state": {"method": "r²SCAN", "program": "dft", "energy_above_hull_meV_per_atom": 85, "magnetic_order": "ferromagnetic"}, "notes_on_the_results": {"notes": ["By Löwdin's projections, Bi's p orbital along the axis of Vzz holds 1.26 electrons, and the two across it 1.30 each on average. These counts move charge from anions to cations, so they compare only between sites with like neighbours, and to about 0.03 electron. In our tests an imbalance of under 0.2 electron followed the gradient poorly.", "At Y1, Y2 and Ga, a coarser mesh of k-points may change the gradient by up to a quarter, or by 0.04 × 10²¹ V/m² where it is small."]}, "run_times": {"this_property": ["r²SCAN single point with electric field gradients, 2 runs (12 atoms, spin-polarised, 800 eV cutoff): 5.3 min (576 k-points) and 6.0 min (288 k-points) on 16 vCPUs.", "r²SCAN single point (12 atoms, 288 k-points, spin-polarised): 2.6 min on 16 vCPUs (Intel Xeon).", "Together these used 3.7 vCPU-hours."]}}